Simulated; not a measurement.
{"formula": "C4H6O7Sr", "space_group": "P2_1", "property": "Bader charges", "method": {"name": "r²SCAN+rVV10, with Bader's analysis of the density", "program": "our DFT code", "known_error": "In our tests on over 100 crystals, our DFT code's and VASP's mean charges of an element differed by 0.01 e in the median, and by about 0.3 e at most, in perchlorates, where our DFT code's match a calculation with all the electrons."}, "notes": ["Sites are numbered by element in the order of the structure's list, and are given only where an element's atoms differ by 0.05 e or more.", "A Bader charge is not an oxidation state: in a salt it's usually smaller, and in an alloy it also counts how the atoms share the space.", "Our own script averages the atoms' charges, and gives any maximum of the density on a bond between two like atoms of a non-metal or metalloid to those atoms.", "The remaining notes are on the crystal's structure and ground state.", "The gap in r²SCAN+rVV10 is typically 20 to 30% too narrow, by our tests."], "caution": "The crystal's structure or ground state is in some doubt; see the notes after the results.", "values": {"mean_charges_e": {"Sr": 1.7, "H": 0.44, "C": 1.13, "O": -1.27}, "charges_of_unlike_sites_e": {"H1": 0.64, "H2": 0.09, "H3": 0.6, "H4": 0.64, "H5": 0.07, "H6": 0.62, "C1": 1.74, "C2": 0.53, "C3": 0.52, "C4": 1.75, "O1": -1.21, "O2": -1.31, "O3": -1.32, "O4": -1.29, "O5": -1.21, "O6": -1.23, "O7": -1.31}, "mean_basin_volumes_Å3": {"Sr": 16.7, "H": 3.4, "C": 5.4, "O": 16.7}}, "structure": {"cell": {"a": 6.537, "b": 7.041, "c": 7.748, "beta": 98.17}, "sites": [["Sr", "2a", 0.1062, -0.0011, 0.105], ["H", "2a", 0.0925, 0.1452, 0.4608], ["H", "2a", 0.2144, 0.7451, 0.5362], ["H", "2a", 0.3578, 0.1602, 0.8221], ["H", "2a", 0.3786, 0.2106, 0.4096], ["H", "2a", 0.438, 0.5292, 0.4045], ["H", "2a", 0.5049, 0.0348, 0.9515], ["C", "2a", 0.1465, 0.4929, 0.2514], ["C", "2a", 0.2066, 0.5937, 0.5674], ["C", "2a", 0.2865, 0.4753, 0.4263], ["C", "2a", 0.3512, 0.5556, 0.7373], ["O", "2a", 0.0011, 0.5399, 0.5819], ["O", "2a", 0.0781, 0.344, 0.1744], ["O", "2a", 0.1106, 0.6571, 0.1895], ["O", "2a", 0.2788, 0.4987, 0.8693], ["O", "2a", 0.3043, 0.2867, 0.49], ["O", "2a", 0.3698, 0.0371, 0.8778], ["O", "2a", 0.4583, 0.0803, 0.2676]], "relaxed_in": "r²SCAN+rVV10", "starting_structure": "a measured one from the Crystallography Open Database"}, "ground_state": {"method": "r²SCAN+rVV10", "program": "our DFT code", "energy_above_hull_meV_per_atom": 120, "magnetic_order": "none"}, "notes_on_the_results": {"notes": ["The remaining notes are on the crystal's structure and ground state.", "Learned potentials relaxed some other structures of this formula and put them higher, and DFT didn't calculate them, so one may still be lower."]}, "run_times": {"this_property": ["Our DFT code, r²SCAN+rVV10 single point with Bader charges (36 atoms, 120 k-points): 25 s on 16 vCPUs (AMD EPYC)."]}}